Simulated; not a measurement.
{"formula": "LiRaFeF6", "space_group": "P312", "property": "electric field gradients and quadrupole couplings", "method": {"name": "r²SCAN+U (U = 2.5 eV on Fe)", "program": "dft", "known_error": "In our tests on 74 crystals, none a known magnet or with a U, 83 quadrupole couplings lay typically 10% from the measured ones, but small ones can be far off, and in four salts with nearly degenerate d orbitals Fe's Mössbauer splittings were mostly 1.6 to 3 times too large."}, "notes": ["The gradients are for atoms at rest. Vzz is the tensor's principal value of largest size. A coupling is the size of eQVzz/h, for the isotope's tabulated quadrupole moment Q (Stone, IAEA, INDC(NDS)-0833, 2021).", "We haven't compared a gradient at Ra with measurement, so the known error doesn't cover it.", "The gradients are those of the magnetic state, whose order, uneven filling of the orbitals or slight distortion can give a site a gradient or an asymmetry that the structure's symmetry forbids. Where it makes a site's atoms differ, the largest is given. An NQR line leaves out the hyperfine field of that order, which would split it.", "The values leave out spin–orbit coupling.", "The remaining notes are on the crystal's structure and ground state.", "Nearly all the compounds of Ra from which the hull is built are copies of like elements' compounds, so a missing competing phase is likelier than usual.", "In our tests on five chlorides and bromides, the gap in r²SCAN with a U was up to 1.5 eV too narrow. We have tested no fluoride, whose gap may be several eV too narrow.", "r²SCAN+U can choose the wrong magnetic order, or give one to a crystal that really has none."], "caution": "The crystal's structure or ground state is in some doubt; see the notes after the results.", "values": {"sites": {"Li": {"Vzz_1e21_V_per_m2": -0.028, "asymmetry": 0.0, "Vzz_axis": "along c", "isotope": "7Li", "quadrupole_coupling_size_MHz": 0.027, "highest_NQR_line_MHz": 0.013}, "Ra": {"Vzz_1e21_V_per_m2": -17.5, "asymmetry": 0.0}, "Fe": {"Vzz_1e21_V_per_m2": -0.51, "asymmetry": 0.0}, "F": {"Vzz_1e21_V_per_m2": 5.61, "asymmetry": 0.01}}}, "structure": {"cell": {"a": 5.296, "c": 5.701}, "sites": [["Li", "1a", 0, 0, 0], ["Ra", "1d", "1/3", "2/3", 0.5], ["Fe", "1e", "2/3", "1/3", 0], ["F", "6l", 0.3456, 0.0627, 0.1975]], "relaxed_in": "r²SCAN+U (U = 2.5 eV on Fe)", "starting_structure": "a guess, made by putting other elements into another crystal's structure, with its cell estimated from like compounds, by learned potentials and a fit to DFT's volumes"}, "ground_state": {"method": "r²SCAN+U", "program": "dft", "energy_above_hull_meV_per_atom": 26, "magnetic_order": "antiferromagnetic", "kind_of_order_is_decided_in_this_method": false}, "notes_on_the_results": {"notes": ["The remaining notes are on the crystal's structure and ground state.", "The magnetic order is undecided, since the lowest states are too close to rank with confidence."]}, "run_times": {"this_property": ["r²SCAN+U single point with electric field gradients (18 atoms, 162 k-points, spin-polarised): 1.7 min on 16 vCPUs (Intel Xeon)."]}}